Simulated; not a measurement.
{"formula": "TaSi2", "space_group": "I4/mmm", "property": "surface energy and work function", "of": {"face": "(1 0 1)", "termination": "Si, with Ta at 1.01 Å beneath it as cut"}, "method": {"name": "r²SCAN on a slab", "program": "dft", "known_error": "In our r²SCAN tests, work functions were 0.2 eV too low on average and up to 0.7 (37 faces of 16 crystals), and five elements' mean surface energies within 21% of measurement; compounds' are untested."}, "notes": ["The surface stress is rough: in our test on one face of a metal, it went from 0.8 to 1.9 N/m with the mesh and the thickness.", "The slab is bare and stoichiometric. A learned potential (PET-OMat) chose its cut and starting positions, from which r²SCAN relaxed it. A reconstruction may have been missed, and no other thickness was tried.", "The values leave out spin–orbit coupling."], "caution": "The crystal's structure or ground state is in some doubt; see the notes after the results.", "values": {"surface_energy_J_per_m2": 2.18, "work_function_eV": 4.9, "tensile_surface_stress_averaged_over_directions_N_per_m": 0.7, "outer_atoms_move_out_from_slab_middle_A": {"Si": -0.22}}, "measured": ["Measured on TaSi2 (P6222): work function 4.71 eV (298 K)."], "structure": {"cell": {"a": 3.267, "c": 8.153}, "sites": [["Ta", "2a", 0, 0, 0], ["Si", "4e", 0, 0, 0.3317]], "relaxed_in": "r²SCAN", "starting_structure": "a calculated one from the Alexandria database", "slab": {"atoms": 15, "thickness_A": 15.2, "surface_cell": {"a": 3.27, "b": 4.69, "gamma": 110.4}}}, "ground_state": {"method": "r²SCAN", "program": "dft", "energy_above_hull_meV_per_atom": 82, "magnetic_order": "none"}, "notes_on_the_results": {"notes": ["The cut breaks 27.9 Ta–Si (2.69 Å), 20.9 Si–Si (2.67 to 2.74 Å) and 7.0 Ta–Ta (3.27 Å) bonds per nm², for the two new faces together.", "The remaining notes are on the crystal's structure and ground state.", "The crystal lies 82 meV per atom above another structure of this formula, a measured one (COD 1532207) in space group P6_422."]}, "run_times": {"this_property": ["The learned potential PET-OMat, first guess at the structure, which DFT may not use (3 atoms): 10 s on 4 vCPUs (AMD EPYC).", "The learned potential PET-OMat, screening and relaxations of candidate slabs, 3 runs (at most 112 atoms): from 17 s (1 face) to 2.0 min (12 faces) on 16 vCPUs (AMD EPYC), summing to 2.7 min.", "r²SCAN relaxation in a fixed cell, 3 runs (cell with vacuum): from 12 s (12 atoms, 144 k-points, 5 steps) to 20 s (15 atoms, 144 k-points, 5 steps) on 16 vCPUs (AMD EPYC), summing to 48 s.", "r²SCAN single point, 2 runs (cell with vacuum): 16 s (21 atoms, 144 k-points) and 20 s (15 atoms, 289 k-points) on 16 vCPUs (AMD EPYC).", "r²SCAN single point, 4 runs: from 16 s (3 atoms, 4,176 k-points) to 23 s (3 atoms, 6,358 k-points) on 4 vCPUs (AMD EPYC), summing to 79 s.", "Together these used 71 vCPU-minutes.", "These runs were for 3 cuts of its faces together."]}}